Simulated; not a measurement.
{"formula": "In2SiTe", "space_group": "I-42d", "property": "band gap", "method": {"name": "HSE06, without phonons or spin–orbit coupling, but for the values that name the coupling", "program": "dft", "known_error": "In our tests on 150 semiconductors to which it gave 1 to 4 eV, HSE06 missed the measured gap by 0.3 eV on average, and was up to about 1 eV too narrow in ionic ones."}, "notes": ["The change that spin–orbit coupling makes to the gap is from HSE06 made self-consistent with it.", "In our tests on 16 gaps under 4 eV, HSE06 with the coupling was 0.2 eV narrower than measured on average, and it can be 1 eV narrower in an ionic crystal."], "values": {"band_gap_eV": 1.1, "gap_type": "direct", "valence_top_at": "Γ", "conduction_bottom_at": "Γ", "least_direct_gap_eV": 1.1, "band_gap_with_spin_orbit_eV": 0.94, "least_direct_gap_with_spin_orbit_eV": 0.94}, "structure": {"cell": {"a": 6.312, "c": 12.643}, "sites": [["In", "8d", 0.2011, 0.25, 0.125], ["Si", "4a", 0, 0, 0], ["Te", "4b", 0, 0, 0.5]], "relaxed_in": "r²SCAN+rVV10", "starting_structure": "a calculated one from the Alexandria database"}, "ground_state": {"method": "r²SCAN+rVV10", "program": "dft", "energy_above_hull_meV_per_atom": 81, "band_gap_eV": 0.84, "band_gap_with_spin_orbit_eV": 0.71, "magnetic_order": "none"}, "run_times": {"this_property": ["HSE06 single point with band energies (8 atoms, 75 k-points, bands at 3 k-points): 34 s on 16 vCPUs (AMD EPYC).", "HSE06 single point (8 atoms, 16 k-points): 8 s on 16 vCPUs (AMD EPYC).", "HSE06+SOC single point (8 atoms, 16 k-points): 30 s on 16 vCPUs (AMD EPYC).", "Together these used 19 vCPU-minutes."]}}